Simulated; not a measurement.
{"formula": "Na3Sn4Cl12", "space_group": "Im-3", "property": "optical response and colour of a metal", "method": {"name": "r²SCAN+rVV10", "program": "dft", "known_error": "In our tests on 21 metals, its reflectance near 633 nm missed the measured one by 4 percentage points in the median, but by 19 to 28 in copper, TiN and AuAl₂, and in an earlier test by 38 in VN."}, "notes": ["The spectrum is that of independent particles, without local fields or spin–orbit coupling. The free electrons' damping isn't calculated, but taken as 0.1 eV. The transitions between bands are smeared by 0.1 eV, and their lifetimes, which would smooth peaks and dips, are left out.", "A reflectance is a flat surface's at normal incidence, and the colour is that of its mirror reflection in daylight. They and ε are means over polarisations. The film is free-standing and has that mean ε, and the sunlight is AM1.5G. The sphere is far smaller than the wavelength, and a value for a range is a mean over photon energy.", "The lowest plasmon is taken as the first energy at which ε₁ rises through zero with an ε₂ under 2, or under 5 if that zero is sharp. The strongest peak of energy loss can lie far higher."], "caution": "The crystal's structure or ground state is in some doubt; see the notes after the results.", "structure": {"cell": {"a": 10.366}, "sites": [["Na", "6b", 0, 0.5, 0.5], ["Sn", "8c", 0.25, 0.25, 0.25], ["Cl", "24g", 0, 0.1875, 0.3124]], "relaxed_in": "r²SCAN+rVV10", "starting_structure": "a calculated one from the Alexandria database"}, "values": {"unscreened_plasma_energy_of_free_electrons_eV": 1.75, "lowest_plasmon_eV": 0.87, "interband_onset_eV": 2.97, "width_of_clear_window_above_plasmon_eV": 2.1, "reflectance_percent": {"450 nm": 16, "550 nm": 12, "633 nm": 10, "650 nm": 10}, "permittivity_at_633_nm": {"ε1": 3.7, "ε2": 0.04}, "interband_ε2": {"0.5 eV": 0.26, "0.75 eV": 0.16, "1 eV": 0.09, "1.25 eV": 0.06, "1.5 eV": 0.03, "2 eV": 0.0, "3 eV": 1.3, "5 eV": 1.5}, "colour_CIELAB": {"L*": 41, "a*": 0, "b*": -10, "C*": 10}, "sunlight_absorbed_by_an_opaque_piece_percent": 85, "daylight_through_a_10_nm_film_percent": 96, "absorption_of_a_small_sphere_in_water_um2_per_um3": {"400 to 700 nm": 0.99, "700 to 1350 nm": 0.95}, "mean_interband_ε2_from_800_to_2500_nm": 0.11}, "ground_state": {"method": "r²SCAN+rVV10", "program": "dft", "energy_above_hull_meV_per_atom": 105, "magnetic_order": "none"}, "notes_on_the_results": {"notes": ["With the transitions between bands, the lowest plasmon lies at 0.87 eV, where the mean ε₁ rises through zero and ε₂, with the free electrons' part, is 0.58.", "Up to 8 eV, the mean ε₂ of the transitions between bands has local peaks of 3.8 at 4.0 eV and 5.1 at 6.1 eV. It first reaches 1 at 2.97 eV. It stays under 1 from the plasmon up to 2.97 eV, which is a clear window of 2.10 eV.", "Between 0.5 and 5 eV, a small sphere of it in water absorbs with its most prominent peak at 0.64 eV, where its cross-section for each volume is 50 μm² per μm³ and ε is −3.3 + 1.4i. The sphere's plasmon needs ε₁ near −3.5 and a small ε₂.", "The remaining notes are on the crystal's structure and ground state.", "In our runs, under 1% of the halogen-rich crystals that began from a measured structure were metals without moments. So the real crystal may distort, split its valences or take moments, and have a gap, though HSE06 seldom opened one in such a metal's own structure."]}, "run_times": {"this_property": ["r²SCAN+rVV10 single point with independent-particle optics (19 atoms, 5×5×5 k-mesh, 234 bands, k·p interpolation between the k-points): 63 s on 16 vCPUs (Intel Xeon)."]}}